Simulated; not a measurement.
{"material": "amorphous SiO₂/largely crystalline HfO₂ with an oxide layer of 50% Na and 50% Tc, at 10.9×10¹⁴ cations/cm²", "family": "thinner and thicker dipole layers between amorphous silica and largely crystalline hafnia", "design": {"dopant": "Na", "codopant": "Tc", "share": 50, "cations": 12}, "added_cations_1e14_per_cm2": {"Na": 5.44, "Tc": 5.44}, "method": "Learned potentials made this structure. NEP89 quenched the two films, and PET-MAD relaxed them, and then, with every mass set to 25 u, melted the middle of the stack at 5000 K, held it at 3200 K for 4.5 ps, cooled it to 1400 K in 9 ps and then to 100 K, and relaxed it. r²SCAN at 500 eV (PAW, Γ point, dipole correction) then relaxed it for up to 12 steps, towards 0.12 eV/Å. Atoms tagged 0 stayed where the potentials put them, and those tagged 2 moved as one body. The undoped stacks' and crystalline oxides' values were calculated beforehand in the DFT code, with the same PAW files. A threshold shift is the vacuum step of a blank, which is the same stack with a layer of HfO₂, less this stack's. In trials with Tc alone, at eight cations a cell, no chain of bonds joined the silica to the hafnia in 8 of 11 cells. The shift of such a cell is that of two separate faces with the oxide between them, and not of a bonded gate stack. The blank's layer has as many cations as this one. What HSE06 adds to the blank is taken from a blank with eight. No cell was tested for whether bonds still join the silica to the hafnia.", "check_against_measurements": "At this dose the method failed its check. With La, Al and Y, mean shifts from the blank were 0.37 V off, where predicting no shift gives 0.29, though the three came out in the measured order. From the stack with no layer, which wasn't the check's zero, they were 0.20 V off. The measured values were interpolated or scaled from other doses, and the other elements and quantities are unchecked at this one. No measured shift was compared for Na. No measured shift was compared for Tc.", "limits": "There is no silicon channel, gate metal or fixed charge, and the layer was put at the interface by hand. The potentials have no explicit long-range electrostatics. PET-MAD's energies favour large dipoles more than r²SCAN's do, so it probably exaggerates differences between layers. The slab's free faces can set its gap. The melt's height is fixed by an assumed volume for each oxide, which the added thickness mostly repeats.", "note": "This is one small glass. Its step scatters from glass to glass by 0.6 to 1.2 V, depending on the layer, so only the mean of many is a prediction. A state's shares are as the DFT code divides it among the atoms, and another division would give other shares.", "zero_of_the_shifts": "The blank only adds HfO₂ to HfO₂, which should shift nothing, yet its vacuum step lies 0.41 ± 0.05 V from that of the stack with no layer, for an unknown cause. So the zero of these shifts is unsure by about that much, and those from the blank were mostly more negative than the measured ones.", "r2SCAN": {"vacuum_step_hafnia_less_silica_eV": 3.503, "slab_gap_eV": 0.444, "highest_filled_state_shares": {"Si": 0.0, "O": 0.95, "Hf": 0.05, "Na": 0.0, "Tc": 0.0}, "lowest_empty_state_shares": {"Si": 0.01, "O": 0.5, "Hf": 0.0, "Na": 0.0, "Tc": 0.49}, "threshold_shift_V": -5.256, "largest_force_left_eV_per_angstrom": 1.306, "dopants": {"Na": {"effective_coordination_number": 4.52, "oxygen_bond_angstrom": 2.393, "share_of_its_oxygens_on_Si": 0.27, "share_of_its_oxygens_on_Hf": 0.27}, "Tc": {"effective_coordination_number": 3.94, "oxygen_bond_angstrom": 1.713, "share_of_its_oxygens_on_Si": 0.04, "share_of_its_oxygens_on_Hf": 0.25}}, "Si_O_Si_bridges": 47, "oxygens_on_one_Si": 2, "O_O_bonds": 0}, "structure_from_the_learned_potentials": {"cell_angstrom": [10.5, 10.5, 32.0], "elements": "Si O O O O O O O O O Si O Si O O Si Si Si O O O O Si O O O O O Si O O Si O O O Si Si O O O O O O O O Si O Si O O Si Si Si O Si Si Si Si O O Si O O Si O O O Si O O Si O O O Hf Hf Hf O O Hf Hf O O O O Hf O O O Hf O O Hf O O O Hf O O Hf Hf Hf O Hf O O O O Hf O Hf O O O Hf Hf O O O O Hf O Hf O Hf O O O O Hf O O O O O O O Hf O O O O Hf Hf O O O O Na O Tc Na O O Na O O O Tc O Tc O O O O O O O O O Na O Na O Tc O O Tc Na Tc", "tags": "101111111000101100001001001001001111110001001000101111111000110011000111211211111111222211121212121221211221222221112122212122121222112111211222111111111111111111111111111111111111", "positions_angstrom": [[6.903, 4.281, 11.436], [1.604, 3.578, 8.559], [9.046, 1.719, 9.344], [0.266, 3.005, 10.784], [7.353, 5.713, 12.043], [8.051, 9.859, 9.919], [6.641, 0.566, 11.959], [5.886, 4.703, 10.177], [5.529, 9.26, 10.452], [5.848, 6.997, 8.922], [1.526, 3.075, 7.026], [8.261, 9.441, 5.295], [9.348, 2.294, 10.802], [1.726, 1.472, 6.961], [8.814, 2.087, 16.706], [0.424, 7.676, 12.758], [8.939, 3.014, 5.941], [4.393, 4.19, 6.968], [9.164, 0.213, 7.418], [5.529, 4.785, 5.91], [3.938, 0.848, 10.31], [5.599, 0.946, 6.123], [9.341, 0.075, 5.8], [9.676, 6.937, 12.051], [7.541, 5.536, 7.479], [2.897, 3.779, 6.362], [4.219, 1.488, 12.78], [0.413, 10.182, 5.538], [8.28, 0.438, 8.738], [1.822, 7.368, 11.991], [4.138, 5.215, 8.201], [7.196, 8.347, 5.927], [1.532, 5.153, 10.672], [7.48, 8.384, 11.907], [0.469, 9.834, 10.208], [0.37, 10.48, 11.717], [1.482, 8.949, 9.304], [6.001, 3.217, 12.245], [1.435, 9.415, 7.778], [3.192, 10.084, 5.89], [8.231, 4.339, 5.238], [9.61, 1.01, 11.782], [5.116, 2.912, 7.664], [6.744, 0.899, 8.453], [8.266, 6.824, 9.794], [7.1, 5.345, 5.92], [7.702, 2.66, 6.965], [7.386, 6.855, 8.423], [2.967, 9.048, 9.948], [7.171, 6.848, 5.239], [1.571, 3.653, 10.176], [4.901, 5.838, 9.489], [3.139, 1.478, 11.596], [8.215, 3.417, 11.062], [4.288, 9.899, 9.689], [8.188, 6.987, 11.43], [6.938, 9.704, 11.115], [1.708, 10.411, 6.522], [7.702, 8.119, 7.456], [9.097, 1.572, 5.149], [5.863, 1.699, 12.951], [6.368, 1.689, 14.417], [4.488, 10.1, 8.119], [6.295, 1.896, 7.262], [1.291, 7.345, 9.418], [1.785, 0.731, 12.004], [5.653, 8.899, 5.945], [4.717, 10.113, 6.51], [10.487, 3.394, 6.452], [2.85, 2.949, 10.92], [2.153, 6.609, 10.602], [3.769, 6.432, 10.457], [4.643, 5.969, 26.851], [1.085, 5.969, 23.16], [5.101, 5.97, 21.554], [6.081, 9.472, 25.324], [10.346, 2.471, 21.558], [6.334, 9.486, 23.157], [1.201, 4.18, 21.181], [7.742, 0.73, 22.686], [2.508, 7.721, 22.692], [2.238, 3.972, 18.352], [6.407, 0.72, 21.19], [6.336, 5.951, 23.189], [2.201, 5.971, 26.799], [0.831, 2.471, 25.319], [9.893, 9.471, 26.85], [4.967, 0.722, 25.033], [6.427, 4.245, 21.182], [5.074, 2.443, 21.534], [8.87, 9.498, 22.922], [10.216, 7.721, 25.036], [5.102, 9.468, 21.468], [4.968, 7.72, 25.037], [3.931, 0.729, 21.176], [10.217, 4.222, 25.035], [10.342, 9.48, 21.486], [2.201, 2.472, 26.792], [2.075, 6.415, 16.776], [8.747, 4.22, 26.428], [6.084, 2.471, 25.329], [7.76, 4.233, 22.698], [9.893, 5.97, 26.85], [7.76, 7.733, 22.7], [3.618, 5.982, 22.981], [4.967, 4.22, 25.036], [2.242, 0.719, 24.837], [9.197, 7.708, 21.197], [0.832, 5.972, 25.324], [2.201, 9.475, 26.797], [3.495, 4.219, 26.425], [7.452, 2.474, 26.806], [7.495, 4.216, 24.844], [3.903, 7.67, 21.115], [2.52, 4.205, 22.707], [10.325, 6.0, 21.546], [7.494, 0.726, 24.844], [1.092, 2.489, 23.187], [7.494, 7.721, 24.843], [4.642, 9.47, 26.848], [3.495, 0.719, 26.422], [8.861, 2.466, 22.977], [6.081, 5.97, 25.326], [6.331, 2.473, 23.162], [3.496, 7.719, 26.426], [7.452, 9.474, 26.797], [6.383, 7.704, 21.247], [2.245, 4.222, 24.838], [1.09, 9.445, 23.162], [8.746, 7.72, 26.427], [9.895, 2.47, 26.848], [10.216, 0.72, 25.032], [1.186, 7.728, 21.173], [10.377, 4.346, 17.105], [4.642, 2.468, 26.851], [3.613, 2.447, 22.987], [1.122, 0.728, 21.252], [2.512, 0.704, 22.691], [7.452, 5.972, 26.799], [9.147, 0.768, 21.124], [8.854, 5.987, 22.997], [2.244, 7.72, 24.842], [0.832, 9.471, 25.323], [8.747, 0.72, 26.427], [0.262, 5.781, 19.341], [10.362, 2.748, 19.303], [5.002, 4.093, 16.891], [5.07, 9.976, 16.468], [8.661, 1.028, 18.896], [9.214, 4.248, 21.236], [0.568, 4.207, 18.638], [7.017, 3.503, 15.615], [9.06, 3.385, 14.302], [9.583, 0.681, 14.502], [2.651, 7.007, 19.295], [7.3, 4.307, 18.271], [5.221, 2.727, 19.267], [5.954, 7.52, 17.334], [9.805, 2.185, 15.274], [7.507, 9.833, 17.679], [2.237, 6.585, 15.106], [3.629, 9.445, 22.915], [0.167, 9.27, 12.764], [2.217, 8.894, 18.078], [10.229, 9.55, 19.281], [5.155, 9.434, 19.255], [3.394, 7.758, 14.81], [0.654, 7.083, 14.262], [0.985, 2.537, 15.367], [3.954, 4.208, 21.247], [2.956, 3.169, 16.189], [10.351, 8.322, 16.745], [5.018, 2.69, 9.893], [2.813, 5.095, 14.528], [5.628, 4.22, 18.495], [0.638, 0.448, 17.035], [4.982, 5.651, 19.245], [0.619, 9.418, 17.782], [7.493, 0.088, 15.426], [5.905, 9.171, 17.712]]}, "structure_after_r2SCAN": {"cell_angstrom": [10.5, 10.5, 32.0], "elements": "Si O O O O O O O O O Si O Si O O Si Si Si O O O O Si O O O O O Si O O Si O O O Si Si O O O O O O O O Si O Si O O Si Si Si O Si Si Si Si O O Si O O Si O O O Si O O Si O O O Hf Hf Hf O O Hf Hf O O O O Hf O O O Hf O O Hf O O O Hf O O Hf Hf Hf O Hf O O O O Hf O Hf O O O Hf Hf O O O O Hf O Hf O Hf O O O O Hf O O O O O O O Hf O O O O Hf Hf O O O O Na O Tc Na O O Na O O O Tc O Tc O O O O O O O O O Na O Na O Tc O O Tc Na Tc", "tags": "101111111000101100001001001001001111110001001000101111111000110011000111211211111111222211121212121221211221222221112122212122121222112111211222111111111111111111111111111111111111", "positions_angstrom": [[6.899, 4.3, 11.483], [1.604, 3.578, 8.559], [9.042, 1.73, 9.315], [0.241, 3.048, 10.76], [7.358, 5.74, 12.04], [8.054, 9.837, 9.885], [6.648, 0.62, 11.855], [5.834, 4.709, 10.232], [5.527, 9.281, 10.433], [5.848, 6.997, 8.922], [1.526, 3.075, 7.026], [8.261, 9.441, 5.295], [9.327, 2.331, 10.775], [1.726, 1.472, 6.961], [8.684, 2.271, 16.39], [0.377, 7.716, 12.776], [8.939, 3.014, 5.941], [4.393, 4.19, 6.968], [9.164, 0.213, 7.418], [5.529, 4.785, 5.91], [3.901, 0.874, 10.278], [5.599, 0.946, 6.123], [9.341, 0.075, 5.8], [9.69, 6.983, 11.964], [7.541, 5.536, 7.479], [2.897, 3.779, 6.362], [4.263, 1.497, 12.736], [0.413, 10.182, 5.538], [8.28, 0.438, 8.738], [1.799, 7.362, 12.054], [4.138, 5.215, 8.201], [7.196, 8.347, 5.927], [1.528, 5.176, 10.655], [7.464, 8.396, 11.883], [0.49, 9.906, 10.206], [0.366, 10.542, 11.736], [1.475, 8.981, 9.324], [6.049, 3.224, 12.313], [1.435, 9.415, 7.778], [3.192, 10.084, 5.89], [8.231, 4.339, 5.238], [9.583, 1.042, 11.738], [5.116, 2.912, 7.664], [6.744, 0.899, 8.453], [8.269, 6.817, 9.777], [7.1, 5.345, 5.92], [7.702, 2.66, 6.965], [7.386, 6.855, 8.423], [2.967, 9.057, 9.949], [7.171, 6.848, 5.239], [1.569, 3.674, 10.182], [4.885, 5.843, 9.506], [3.148, 1.512, 11.599], [8.166, 3.439, 10.96], [4.276, 9.92, 9.697], [8.182, 7.006, 11.417], [6.94, 9.717, 11.094], [1.708, 10.411, 6.522], [7.702, 8.119, 7.456], [9.097, 1.572, 5.149], [5.903, 1.678, 12.974], [6.46, 1.532, 14.405], [4.488, 10.1, 8.119], [6.295, 1.896, 7.262], [1.268, 7.384, 9.466], [1.782, 0.789, 12.013], [5.653, 8.899, 5.945], [4.717, 10.113, 6.51], [10.487, 3.394, 6.452], [2.849, 2.976, 10.918], [2.132, 6.639, 10.646], [3.744, 6.467, 10.442], [3.858, 6.36, 26.719], [0.307, 6.349, 23.008], [4.313, 6.377, 21.409], [5.297, 9.864, 25.192], [9.569, 2.857, 21.451], [5.562, 9.896, 23.019], [0.404, 4.575, 20.996], [6.964, 1.12, 22.582], [1.725, 8.113, 22.575], [1.486, 4.375, 18.384], [5.655, 1.13, 21.04], [5.555, 6.299, 23.01], [1.417, 6.362, 26.668], [0.047, 2.863, 25.187], [9.109, 9.862, 26.719], [4.182, 1.113, 24.901], [5.659, 4.548, 20.94], [4.277, 2.828, 21.422], [8.102, 9.886, 22.819], [9.431, 8.113, 24.904], [4.326, 9.853, 21.366], [4.184, 8.111, 24.906], [3.152, 1.107, 21.054], [9.433, 4.613, 24.903], [9.575, 9.88, 21.399], [1.417, 2.863, 26.66], [1.845, 6.732, 16.939], [7.963, 4.611, 26.296], [5.3, 2.862, 25.197], [6.97, 4.609, 22.557], [9.109, 6.362, 26.719], [6.984, 8.136, 22.57], [2.844, 6.385, 22.838], [4.183, 4.611, 24.905], [1.458, 1.11, 24.705], [8.408, 8.131, 21.047], [0.048, 6.363, 25.193], [1.417, 9.866, 26.666], [2.711, 4.61, 26.293], [6.668, 2.865, 26.675], [6.711, 4.608, 24.712], [3.123, 8.064, 20.962], [1.73, 4.616, 22.561], [9.518, 6.403, 21.423], [6.71, 1.118, 24.712], [0.322, 2.9, 23.043], [6.71, 8.112, 24.711], [3.858, 9.862, 26.716], [2.711, 1.111, 26.291], [8.087, 2.86, 22.86], [5.297, 6.361, 25.195], [5.553, 2.88, 23.016], [2.712, 8.111, 26.294], [6.667, 9.866, 26.666], [5.601, 8.111, 21.12], [1.461, 4.614, 24.707], [0.321, 9.838, 23.027], [7.962, 8.112, 26.295], [9.111, 2.861, 26.716], [9.431, 1.112, 24.901], [0.403, 8.123, 21.046], [9.688, 4.711, 17.029], [3.858, 2.86, 26.719], [2.827, 2.859, 22.847], [0.359, 1.131, 21.131], [1.738, 1.1, 22.573], [6.668, 6.363, 26.668], [8.382, 1.141, 21.033], [8.063, 6.385, 22.856], [1.46, 8.112, 24.71], [0.048, 9.862, 25.191], [7.963, 1.112, 26.296], [-0.554, 6.189, 19.222], [9.581, 3.1, 19.196], [4.687, 4.375, 16.96], [3.971, 11.014, 16.562], [7.402, 1.655, 19.143], [8.413, 4.636, 21.108], [-0.194, 4.583, 18.611], [6.71, 3.332, 15.993], [8.991, 3.615, 13.971], [10.038, 1.07, 14.337], [1.724, 7.372, 19.3], [6.886, 4.254, 18.441], [4.428, 3.007, 19.175], [5.094, 8.519, 16.858], [9.811, 2.592, 15.097], [6.572, 10.794, 17.461], [1.979, 6.839, 15.282], [2.861, 9.829, 22.793], [0.153, 9.313, 12.743], [1.632, 9.245, 17.96], [9.7, 10.077, 19.109], [4.414, 9.966, 19.099], [3.002, 8.099, 14.879], [0.402, 7.156, 14.32], [0.853, 3.25, 15.41], [3.162, 4.628, 21.084], [2.591, 2.73, 17.208], [9.842, 9.518, 16.396], [5.246, 2.571, 9.976], [2.65, 5.42, 14.698], [5.201, 4.478, 18.613], [0.645, 1.256, 17.383], [4.638, 6.036, 19.118], [0.226, 10.159, 17.73], [7.933, 0.186, 15.566], [5.003, 10.07, 17.507]]}, "run_times": ["melt and quench of 2 cells with the learned potential PET-MAD, 64 runs (180 atoms): 3,535 to 6,091 s each on 4 vCPUs (AMD EPYC).", "r²SCAN relaxation, 128 runs (180 atoms): 208 to 1,401 s each on 16 vCPUs (AMD EPYC, Intel Xeon).", "HSE06 single point (180 atoms): 2,008 s on 16 vCPUs (AMD EPYC)."]}